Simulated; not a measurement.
{"formula": "UCoGa", "space_group": "P-62m", "property": "relaxed structure and formation energy", "method": {"name": "r²SCAN", "program": "dft", "known_error": "On compounds of Pa to Cm in our tests, with or without rVV10, it missed over 50 measured formation enthalpies by 0.07 to 0.08 eV per atom and 147 volumes by 2.2% on average."}, "notes": ["A learned potential took the relaxation's first steps, and DFT finished it. No distortion of lower symmetry was looked for, except any that an order of spins or orbitals brings, so the crystal may be unstable against one.", "The values with spin–orbit coupling rest on a further run, with no atom moved and the spins started along c. All the others leave it out. With Pa to Cm we haven't tested the coupling's effect on the formation energy, which can differ much between functionals.", "The hull is built from a list of measured and predicted phases of these elements, in the same method. Most of those were relaxed by a learned potential and then loosely by DFT, which in a few left the potential's cell as it was.", "In our tests the cohesive energies of 22 transition metals missed by 0.4 eV per atom on average, and a compound carries its elements' errors in proportion.", "In our tests the cohesive energies of Th to Cm missed by up to 1 eV per atom.", "The states at the Fermi level are averaged over about 0.1 eV.", "A label such as Co1 counts that element's sites, in the structure's order.", "Our list of phases has no other structure of this formula, so none was compared.", "r²SCAN puts the magnetic metals Cr, Fe and Co too low in energy beside many of their compounds, so one that has been made can seem unstable, most of all where that element is among its competing phases. In our tests, the formation energies of CoSb, Co₂P, Zr₂Co, HfCo₂, FeGe, FeSi and Cr₃Si lay about 0.1 to 0.2 eV per atom above measured ones, but those of Pt's alloys with Cr or Fe (CrPt₃, FePt, FePt₃ and Fe₃Pt) lay about as far below.", "A partly filled 5f shell has several states in r²SCAN, and a calculation can end in one that is up to 0.1 eV per atom above the lowest, with another gap and another ranking of the magnetic orders. In our tests, r²SCAN's volumes for metals with moments on uranium ran from 4% too small to 7% too large.", "The moments on uranium are the spins alone, without the orbital moment, which opposes the spin and is usually as large or larger. The real moments on uranium, and their order, may be quite different, and in many such metals they vanish.", "Uranium has no stable isotope, so this crystal is radioactive.", "DFT can miss strong correlation in the 5f bands of uranium, so the real states at the Fermi level may be quite different.", "r²SCAN can give a metal moments that are too large, or that the real one lacks, and can choose the wrong order."], "values": {"formation_energy_eV_per_atom": -0.322, "energy_above_hull_meV_per_atom": 0, "cohesive_energy_eV_per_atom": 4.67, "band_gap_eV": 0.0, "states_at_fermi_level_per_eV_per_atom": 0.68, "unenhanced_sommerfeld_coefficient_mJ_per_K2_per_mol_of_atoms": 1.6, "density_g_per_cm3": 12.2, "volume_Å3_per_atom": 16.63, "magnetic_order": "ferrimagnetic", "kind_of_order_is_decided_in_this_method": true, "net_moment_μB_per_formula_unit": 1.6, "formation_energy_with_spin_orbit_eV_per_atom": -0.359, "band_gap_with_spin_orbit_eV": 0.0, "states_at_fermi_level_with_spin_orbit_per_eV_per_atom": 0.69, "dimensions_of_bonding": 3, "is_polar": false, "nearest_neighbours_Å": {"Co–Ga": 2.51, "U–Co": 2.79}, "neighbours": {"U": "5 Co (4 at 2.79 and 1 at 2.83 Å), 6 Ga (2 at 2.98 and 4 at 3.15 Å) and 4 U at 3.42 Å", "Co1": "6 Ga at 2.51 Å and 3 U at 2.83 Å", "Co2": "3 Ga at 2.60 Å and 6 U at 2.79 Å", "Ga": "4 Co (2 at 2.51 and 2 at 2.60 Å), 2 Ga at 2.70 Å and 6 U (2 at 2.98 and 4 at 3.15 Å)"}, "shortest_distances_of_other_pairs_Å": {"Co–Co": 3.83}, "lowest_mixture_of_other_formulas": [{"formula": "U4CoGa12", "space_group": "Im-3m", "share_of_atoms": 0.378, "formation_energy_eV_per_atom": -0.407, "structure_is_from": "the Materials Project"}, {"formula": "UCo", "space_group": "I2_13", "share_of_atoms": 0.356, "formation_energy_eV_per_atom": -0.128, "structure_is_from": "the Materials Project"}, {"formula": "UCo2Ga", "space_group": "P2_1/m", "share_of_atoms": 0.267, "formation_energy_eV_per_atom": -0.229, "structure_is_from": "Alexandria"}], "energy_above_that_mixture_meV_per_atom": -62}, "measured": ["The measured magnetic order of its U atoms is ferromagnetic, at 2 K, by magnetisation measurements, on a single crystal (Míšek et al., arXiv:1611.03276, 2016).", "The measured Curie temperature of its U atoms is 48 K, from magnetisation and resistivity, on a single crystal (Míšek et al., arXiv:1611.03276, 2016).", "The measured direction of the moments of its U atoms is along c, at 2 K (quoted by Míšek et al., arXiv:1611.03276, 2016).", "A real order can be non-collinear, or repeat over a longer distance than any of the few arrangements that are calculated.", "Measured: Sommerfeld coefficient 13.3 mJ/(K²·mol of atoms) (Fe2P type).", "Measured: Sommerfeld coefficient 13.3 mJ/(K²·mol of atoms) (ZrNiAl type, low-temperature C/T, lowest T or extrapolated to 0 K).", "Measured: band gap 0 eV (ZrNiAl type, a metal, no gap).", "Measured: density 11.96 g/cm³ (300 K).", "Measured: saturation moment per atom 0.1867 μB (1.8 K, spontaneous magnetisation along c).", "Measured: saturation moment per atom 0.2167 μB (spontaneous magnetization)."], "structure": {"cell": {"a": 6.631, "c": 3.931}, "sites": [["U", "3f", 0.4272, 0, 0], ["Co", "1a", 0, 0, 0], ["Co", "2d", "1/3", "2/3", 0.5], ["Ga", "3g", 0.7652, 0, 0.5]], "relaxed_in": "r²SCAN", "before_relaxation": {"source": "a calculated one from the Materials Project", "space_group": "P-62m", "cell": {"a": 6.629, "c": 3.925}, "sites": [["U", "3f", 0.4265, 0, 0], ["Co", "1a", 0, 0, 0], ["Co", "2d", "1/3", "2/3", 0.5], ["Ga", "3g", 0.7648, 0, 0.5]]}}, "notes_on_the_results": {"notes": ["The formation energy is relative to α-U, ferromagnetic fcc Co (lower in r²SCAN than its usual form) and α-Ga.", "The relaxed crystal is itself among the listed phases, one from the Materials Project, and the Materials Project or the COD lists a sample in its space group."]}, "run_times": {"relaxation_and_ground_state": ["r²SCAN single point, 13 runs (9 atoms): from 32 s (360 k-points, light settings) to 3.8 min (832 k-points, spin-polarised) on 4 vCPUs (AMD EPYC), summing to 29 min.", "r²SCAN single point, 7 runs (spin-polarised, light settings): from 43 s to 1.9 min (both of those: 18 atoms, 180 k-points) on 16 vCPUs (AMD EPYC), summing to 8.4 min.", "r²SCAN relaxation (9 atoms, 360 k-points, spin-polarised, 7 steps): 2.3 min on 16 vCPUs (AMD EPYC).", "r²SCAN single point with band energies (9 atoms, 832 k-points, bands at 144 k-points, spin-polarised): 67 s on 16 vCPUs (AMD EPYC).", "r²SCAN single point with density of states (9 atoms, 200 k-points, 1,600-point k-mesh for the density of states, spin-polarised): 39 s on 16 vCPUs (AMD EPYC).", "r²SCAN+SOC single point with density of states (9 atoms, 200 k-points, 1,600-point k-mesh for the density of states): 4.7 min on 16 vCPUs (AMD EPYC).", "Together these used 6.5 vCPU-hours."]}}